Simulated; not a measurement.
{"formula": "Li2BaNpF8", "space_group": "C2", "property": "magnetic ground state among collinear orders", "method": {"name": "r²SCAN+U (U = 1 eV on Np)", "program": "dft", "known_error": "Our tests don't give its error for the magnetic order of a compound of Np or Pu, and it can choose the wrong order, or give one to a crystal that really has none."}, "notes": ["The moments are spins alone, and a site's is that within a sphere whose radius is about 0.4 of its atom's shortest bond.", "The values with spin–orbit coupling rest on a further run, with no atom moved and the spins started along c. All the others leave it out. A small change in an actinide's spin doesn't show that the coupling matters little.", "The moments on neptunium are the spins alone, without the orbital moment, which opposes the spin and is usually as large or larger. The real moments on neptunium, and their order, may be quite different, or they may vanish.", "With spin–orbit coupling a gap in r²SCAN+U is usually too narrow, so it needn't be nearer the real one than the gap without."], "caution": "Some of these results are doubtful; see the notes after them.", "structure": {"cell": {"a": 7.489, "b": 11.89, "c": 5.274, "beta": 134.09}, "sites": [["Li", "2a", 0, 0, 0], ["Li", "2b", 0, 0.2382, 0.5], ["Ba", "2a", 0, 0.494, 0], ["Np", "2b", 0, 0.7471, 0.5], ["F", "4c", 0.1158, 0.9019, 0.8468], ["F", "4c", 0.1649, 0.3054, 0.3826], ["F", "4c", 0.2214, 0.6789, 0.0516], ["F", "4c", 0.2278, 0.5864, 0.6052]], "relaxed_in": "r²SCAN+U (U = 1 eV on Np)", "starting_structure": "a calculated one from the Alexandria database"}, "values": {"magnetic_order": "ferromagnetic", "kind_of_order_is_decided_in_this_method": false, "net_moment_μB_per_formula_unit": 3.0, "magnetisation_T": 0.21, "site_moments_μB": {"Np": 2.62}, "with_spin_orbit": {"sizes_of_spin_moments_μB": {"Np": 2.49}, "net_spin_moment_μB_per_formula_unit": 2.87}, "without_it_on_the_same_k_points": {"sizes_of_spin_moments_μB": {"Np": 2.62}, "net_spin_moment_μB_per_formula_unit": 3.0}, "list_of_orders": [{"order": "parallel spins", "energy_meV_per_magnetic_atom": 0}, {"order": "spins opposed in all of the Np–Np pairs at 5.27 Å, none at 5.38 Å and half at 7.03 Å", "energy_meV_per_magnetic_atom": 0.0}, {"order": "spins opposed in none of the Np–Np pairs at 5.27 Å, all at 5.38 Å and half at 7.03 Å", "energy_meV_per_magnetic_atom": 0.0}, {"order": "spins opposed in none of the Np–Np pairs at 5.27 Å, none at 5.38 Å and all at 7.03 Å", "energy_meV_per_magnetic_atom": 0.1}]}, "ground_state": {"method": "r²SCAN+U", "program": "dft", "energy_above_hull_meV_per_atom": 22}, "notes_on_the_results": {"notes": ["By their coarse meshes of k-points, the list's energies can be several meV off.", "The lowest orders that were compared lie within 1 meV per magnetic atom of each other, so in this method the crystal would order only below about 10 K, if at all, unless other pairs of spins couple more strongly.", "The magnetic order is undecided, since the lowest states are too close to rank with confidence. One of them has opposed spins and no net moment, and the values are for another.", "This is the lowest state found from seven collinear starts. The list's distances and energies, per Np, are from rougher runs with fewer k-points, on the structure relaxed from parallel spins. With the full k-points, and relaxed only where that promised a gain, the best other state lies within 0.1 meV per Np of it. The list leaves out further states, from +0.1 up.", "The electrons with a U may settle in several states, and this is the lowest that a search found in this cell. An order of f orbitals can distort a crystal far more here than it really does."]}}